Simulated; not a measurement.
{"material": "amorphous Si₆₄Zn₂₄Ti₁₂ oxide", "family": "silicate glasses and oxynitrides", "design": {"base": "Si", "second": "Ti", "second_percent": 12, "third": "Zn", "third_percent": 24, "fourth": null, "fourth_percent": 0, "nitrogen": 0}, "nominal_atomic_percent": {"O": 63.77, "Si": 23.19, "Ti": 4.35, "Zn": 8.7}, "method": "One cell of this glass, which learned potentials quenched from the melt and DFT then relaxed. One cell's values scatter about the glass's. Springs kept the hot anions from pairing. So fast a quench leaves more disorder than a real glass has, and the composition may really crystallise or unmix. VASP then calculated the cells in r²SCAN+rVV10 at one k-point, without spin. A learned potential proposes how the ions follow a strain or a field, and directions in which it slides are pinned. That can leave one cell's modulus a fifth too high. The moduli are Voigt's averages, an upper bound. Neighbours are counted within 1.32 times the cation's usual distance to its three nearest anions, and their means are over the cations. The mean bond length averages each kind of bond's median. The formation energy is from the elements' crystals and molecules, with no correction. The electrons' responses are plain r²SCAN's. The spectrum is of independent electrons on a finer mesh, with the empty bands raised by HSE06's shift. Tauc's line is fitted where α is 30,000 to 200,000 per cm, and no gap is given where it ends well below the cells' lowest transitions. The index is at 633 nm, from ε∞ in a finite field, with that spectrum's dispersion.", "check_against_measurements": {"summary": "Against measurements on dense films and bulk glasses of oxides and oxynitrides, this method's mean error, and its root-mean-square error in a change, were: density 1% low and 5% (45 cases); Young's modulus 18% low and 21% (29 cases); index 1% high and 3% (34 cases); dielectric constant κ 3% low and 37% (76 cases); Tauc gap 13% low and 23% (31 cases, and 1 with no value). Over amorphous materials of all sorts, they were 1% high and 2% for 50 bond lengths, and 1% high and 13% for 53 coordination numbers. No formation energy or thermal conductivity was compared.", "properties": {"density": {"bar": "met", "least_change_taken_as_resolved": "12%"}, "Young's modulus": {"bar": "missed, with an error in a change of 21% (23% among films), against a bar of 11% and 64% for predicting no change", "least_change_taken_as_resolved": "26%"}, "refractive index": {"bar": "missed, with an error in a change of 4.1% among films, against a bar of 3.5% and 19% for predicting no change", "least_change_taken_as_resolved": "7%"}, "dielectric constant κ": {"bar": "missed, with an error in a change of 37% (45% among films), against a bar of 15% and 90% for predicting no change", "least_change_taken_as_resolved": "57%"}, "Tauc gap": {"bar": "missed, with an error in a change of 23%, against a bar of 9% and 39% for predicting no change", "least_change_taken_as_resolved": "26%"}, "mean bond length": {"bar": "missed, with an error in a change of 2.7% among films, against a bar of 2% and 22% for predicting no change", "least_change_taken_as_resolved": "4%"}, "mean coordination number": {"bar": "missed, with an error in a change of 13% (15% among films), against a bar of 10% and 69% for predicting no change", "least_change_taken_as_resolved": "17%"}}}, "atoms_in_the_cell": {"O": 63, "Si": 23, "Ti": 4, "Zn": 9}, "density_g_per_cm3": 2.67, "youngs_modulus_gpa": 53.921, "mean_coordination": 4.028, "mean_bond_length_angstrom": 1.737, "formation_energy_ev_per_atom": -2.733, "bulk_modulus_gpa": 38.655, "shear_modulus_gpa": 21.271, "failures": [], "structure_from_the_learned_potential": {"cubic_cell_side_angstrom": 11.479, "positions_angstrom": {"O": [[2.419, 7.984, 8.379], [2.477, 6.619, 1.581], [9.991, 8.55, 3.403], [3.517, 4.783, 10.558], [5.858, 0.991, 4.612], [3.059, 2.383, 0.898], [6.649, 7.128, 8.119], [3.705, 8.125, 11.021], [2.961, 10.164, 0.871], [4.003, 10.976, 3.502], [8.938, 8.971, 7.883], [10.118, 8.886, 0.762], [9.453, 10.258, 10.068], [10.483, 4.008, 8.356], [1.558, 0.267, 4.131], [11.115, 4.639, 5.691], [6.664, 10.68, 2.911], [3.807, 1.412, 6.181], [2.573, 0.193, 7.972], [9.975, 0.045, 0.851], [4.094, 2.844, 3.924], [4.696, 9.31, 8.104], [5.729, 3.169, 6.067], [3.725, 2.523, 8.681], [8.265, 3.942, 6.494], [10.391, 2.618, 1.078], [10.682, 0.999, 3.226], [8.584, 6.345, 3.645], [8.736, 0.153, 7.874], [2.914, 9.34, 6.12], [11.321, 6.89, 1.737], [0.896, 4.47, 1.409], [0.85, 2.874, 4.053], [6.142, 6.162, 11.34], [0.834, 2.882, 10.912], [5.438, 9.186, 1.148], [1.018, 5.524, 3.69], [0.861, 9.267, 2.218], [5.375, 1.322, 2.06], [10.474, 4.879, 11.091], [9.151, 7.196, 9.862], [0.13, 0.917, 8.745], [1.061, 10.01, 9.373], [10.164, 4.168, 3.3], [2.149, 0.714, 10.435], [11.257, 1.32, 5.833], [7.802, 4.568, 1.259], [6.13, 3.621, 10.697], [7.781, 10.151, 0.564], [9.342, 6.551, 7.257], [4.769, 10.536, 10.444], [11.304, 7.892, 8.354], [0.876, 7.724, 10.667], [7.235, 3.989, 4.086], [7.579, 8.288, 2.368], [5.203, 4.324, 1.563], [7.857, 8.542, 5.006], [5.119, 5.021, 8.269], [0.927, 0.948, 1.27], [5.209, 0.399, 8.219], [4.297, 7.135, 6.801], [6.97, 10.108, 9.129], [6.336, 5.695, 5.997]], "Si": [[4.876, 2.145, 5.171], [0.361, 1.332, 4.369], [5.44, 0.179, 3.264], [4.238, 9.531, 0.12], [1.116, 8.393, 9.209], [1.826, 1.723, 0.142], [6.854, 9.577, 1.757], [11.283, 3.817, 0.422], [3.535, 8.5, 7.297], [9.736, 7.633, 8.405], [6.908, 4.2, 5.662], [8.513, 10.338, 8.736], [3.854, 1.186, 7.817], [0.066, 4.284, 4.182], [1.452, 0.059, 9.127], [6.386, 4.652, 0.458], [10.963, 8.48, 2.128], [9.338, 10.205, 0.192], [5.516, 6.236, 7.323], [1.154, 5.905, 2.12], [8.477, 7.97, 3.68], [5.403, 10.451, 8.966], [10.807, 1.155, 1.641]], "Ti": [[9.835, 4.749, 6.939], [4.62, 3.893, 9.598], [4.378, 2.798, 2.11], [8.468, 4.71, 2.968]], "Zn": [[10.699, 6.753, 11.091], [1.952, 8.395, 0.716], [7.688, 7.786, 6.628], [3.895, 6.324, 0.098], [2.974, 10.929, 5.209], [11.477, 2.737, 9.138], [10.294, 0.689, 7.18], [7.226, 6.801, 9.946], [2.178, 10.828, 2.497]]}}, "structure_relaxed_by_dft": {"cubic_cell_side_angstrom": 11.481, "positions_angstrom": {"O": [[2.409, 7.976, 8.362], [2.487, 6.63, 1.574], [9.974, 8.559, 3.381], [3.505, 4.778, 10.559], [5.873, 1.002, 4.613], [3.073, 2.371, 0.893], [6.648, 7.136, 8.126], [3.712, 8.147, 11.001], [2.956, 10.183, 0.866], [4.02, 10.993, 3.495], [8.931, 8.969, 7.901], [10.132, 8.879, 0.744], [9.455, 10.265, 10.069], [10.501, 3.999, 8.358], [1.573, 0.273, 4.127], [11.094, 4.633, 5.683], [6.682, 10.695, 2.905], [3.807, 1.396, 6.175], [2.574, 0.181, 7.976], [9.984, 0.03, 0.864], [4.087, 2.837, 3.923], [4.689, 9.301, 8.137], [5.719, 3.177, 6.069], [3.713, 2.519, 8.678], [8.262, 3.939, 6.511], [10.409, 2.61, 1.086], [10.691, 0.988, 3.237], [8.584, 6.343, 3.661], [8.736, 0.154, 7.87], [2.945, 9.369, 6.125], [11.328, 6.888, 1.739], [0.908, 4.476, 1.398], [0.851, 2.879, 4.04], [6.115, 6.172, 11.34], [0.839, 2.877, 10.92], [5.428, 9.206, 1.149], [1.023, 5.524, 3.686], [0.857, 9.272, 2.225], [5.395, 1.343, 2.058], [10.468, 4.873, 11.098], [9.142, 7.2, 9.882], [0.127, 0.901, 8.744], [1.072, 9.998, 9.392], [10.174, 4.183, 3.27], [2.151, 0.707, 10.439], [11.291, 1.329, 5.846], [7.792, 4.591, 1.255], [6.104, 3.624, 10.707], [7.788, 10.13, 0.565], [9.339, 6.543, 7.273], [4.77, 10.569, 10.45], [11.3, 7.889, 8.372], [0.89, 7.706, 10.676], [7.243, 3.985, 4.086], [7.55, 8.276, 2.38], [5.196, 4.336, 1.58], [7.869, 8.551, 5.019], [5.133, 5.019, 8.277], [0.935, 0.942, 1.275], [5.211, 0.397, 8.206], [4.304, 7.139, 6.804], [6.968, 10.113, 9.132], [6.347, 5.698, 6.001]], "Si": [[4.875, 2.145, 5.172], [0.371, 1.336, 4.37], [5.458, 0.194, 3.258], [4.237, 9.553, 0.114], [1.12, 8.381, 9.217], [1.831, 1.717, 0.144], [6.85, 9.576, 1.759], [11.291, 3.815, 0.424], [3.54, 8.503, 7.302], [9.73, 7.631, 8.423], [6.912, 4.199, 5.663], [8.511, 10.344, 8.74], [3.848, 1.18, 7.815], [0.061, 4.289, 4.172], [1.45, 0.048, 9.133], [6.368, 4.663, 0.462], [10.964, 8.478, 2.12], [9.344, 10.202, 0.19], [5.522, 6.238, 7.327], [1.165, 5.909, 2.117], [8.469, 7.97, 3.682], [5.402, 10.459, 8.972], [10.816, 1.145, 1.649]], "Ti": [[9.834, 4.743, 6.956], [4.61, 3.889, 9.597], [4.377, 2.804, 2.113], [8.469, 4.715, 2.961]], "Zn": [[10.701, 6.746, 11.097], [1.952, 8.412, 0.718], [7.69, 7.787, 6.634], [3.883, 6.341, 0.076], [2.991, 10.956, 5.209], [0.018, 2.724, 9.141], [10.295, 0.672, 7.157], [7.213, 6.826, 9.957], [2.179, 10.833, 2.497]]}}, "run_times": ["melt and quench on the learned potential PET-MAD-S 1.6, 6 runs (99 to 100 atoms): 3,544 to 7,157 s each on 4 vCPUs (AMD EPYC, Intel Xeon).", "r²SCAN+rVV10 relaxation in VASP, 6 runs (99 to 100 atoms): 539 to 3,194 s each on 16 vCPUs (AMD EPYC, Intel Xeon).", "r²SCAN response to a field in VASP, 4 runs (99 to 100 atoms): 961 to 3,193 s each on 16 vCPUs (AMD EPYC, Intel Xeon).", "r²SCAN response to a field in VASP (again, by damped steps, as the Born charges had missed their sum rule), 3 runs (99 to 100 atoms): 1,521 to 2,848 s each on 16 vCPUs (AMD EPYC, Intel Xeon).", "r²SCAN+rVV10 force constants in VASP, 4 runs (99 to 100 atoms): 1,146 to 1,745 s each on 16 vCPUs (AMD EPYC, Intel Xeon).", "r²SCAN+rVV10 elastic constants in VASP, 6 runs (99 to 100 atoms): 1,528 to 2,615 s each on 16 vCPUs (AMD EPYC, Intel Xeon).", "HSE06 levels in VASP, 4 runs (99 to 100 atoms): 159 to 283 s each on 16 vCPUs (AMD EPYC, Intel Xeon).", "r²SCAN optical spectrum in VASP, 4 runs (99 to 100 atoms): 460 to 799 s each on 16 vCPUs (AMD EPYC, Intel Xeon)."]}